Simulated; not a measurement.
{"formula": "Mg3Fe3O8", "space_group": "R-3m", "property": "relaxed structure and formation energy", "method": {"name": "r²SCAN+U (U = 2.5 eV on Fe)", "program": "dft", "known_error": "On oxides and halides with a U in our tests, it missed measured formation enthalpies by 0.03 eV per atom and volumes by 1% on average. Its competing phases and elements may have used any of our builds. Put on one zero, their energies agreed within 0.13 meV per atom in nine of ten, but about one magnetic run in fifty ended in another state."}, "notes": ["A learned potential took the relaxation's first steps, and DFT finished it. No distortion of lower symmetry was looked for, except any that an order of spins or orbitals brings, so the crystal may be unstable against one.", "The hull is built from a list of measured and predicted phases of these elements, in the same method. Most of those were relaxed by a learned potential and then loosely by DFT, which in a few left the potential's cell as it was.", "The energies of the metals with a U, and of O₂, F₂ and Cl₂, each have a shift that is fitted to measured formation enthalpies.", "The states at the Fermi level are averaged over about 0.1 eV.", "A label such as Fe1 counts that element's sites, in the structure's order.", "The formation energy is relative to hcp Mg, Fe's fitted energy and O₂'s fitted energy.", "Our list of phases has no other structure of this formula, so none was compared.", "The relaxed crystal is itself among the listed phases, one from the Materials Project.", "r²SCAN+U can choose the wrong magnetic order, or give one to a crystal that really has none."], "caution": "Some of these results are doubtful; see the notes after them.", "values": {"formation_energy_eV_per_atom": -2.184, "energy_above_hull_meV_per_atom": 52, "band_gap_eV": 0.0, "states_at_fermi_level_per_eV_per_atom": 0.18, "unenhanced_sommerfeld_coefficient_mJ_per_K2_per_mol_of_atoms": 0.41, "density_g_per_cm3": 4.19, "volume_Å3_per_atom": 10.42, "magnetic_order": "ferrimagnetic", "kind_of_order_is_decided_in_this_method": false, "net_moment_μB_per_formula_unit": 6.0, "dimensions_of_bonding": 3, "is_polar": false, "nearest_neighbours_Å": {"Fe–O": 1.84, "Mg–O": 2.02}, "neighbours": {"Mg": "6 O (2 at 2.02 and 4 at 2.07 Å) [MgO₆ octahedron, angles 83 to 97°]", "Fe1": "6 O at 1.97 Å [FeO₆ octahedron]", "Fe2": "4 O (1 at 1.84 and 3 at 1.93 Å) [FeO₄ tetrahedron]", "O1": "1 Fe at 1.84 Å and 3 Mg at 2.02 Å", "O2": "2 Fe at 1.93 and 1.97 Å and 2 Mg at 2.07 Å"}, "shortest_distances_of_other_pairs_Å": {"Mg–Mg": 2.95, "Mg–Fe": 2.96, "Fe–Fe": 3.45}, "lowest_mixture_of_other_formulas": [{"formula": "MgFe2O4", "space_group": "P4_122", "share_of_atoms": 0.75, "formation_energy_eV_per_atom": -2.111, "structure_is_from": "the Materials Project"}, {"formula": "MgO", "space_group": "Fm-3m", "share_of_atoms": 0.214, "formation_energy_eV_per_atom": -3.047, "structure_is_from": "the Materials Project"}, {"formula": "O2", "share_of_atoms": 0.036}], "energy_above_that_mixture_meV_per_atom": 52}, "structure": {"cell": {"a": 5.906, "c": 14.484}, "sites": [["Mg", "9d", 0.5, 0, 0.5], ["Fe", "3a", 0, 0, 0], ["Fe", "6c", 0, 0, 0.3689], ["O", "6c", 0, 0, 0.2421], ["O", "18h", 0.1555, 0.8445, 0.0801]], "relaxed_in": "r²SCAN+U (U = 2.5 eV on Fe)", "before_relaxation": {"source": "a calculated one from the Alexandria database", "space_group": "R-3m", "cell": {"a": 5.943, "c": 14.676}, "sites": [["Mg", "9d", 0.5, 0, 0.5], ["Fe", "3a", 0, 0, 0], ["Fe", "6c", 0, 0, 0.3664], ["O", "6c", 0, 0, 0.2405], ["O", "18h", 0.1552, 0.8448, 0.0785]]}}, "notes_on_the_results": {"notes": ["Through its 6 O, Mg shares edges with 4 Mg and 2 Fe, and corners with 6 Fe. Through its 6 O, Fe1 shares edges with 6 Mg, and corners with 6 Fe (Fe–O–Fe 124°). Through its 4 O, Fe2 shares corners with 9 Mg and 3 Fe (Fe–O–Fe 124°).", "The magnetic order is undecided, since the lowest states are too close to rank with confidence.", "Occupations of the d shells' natural orbitals, out of 1 for each spin, with U = 2.5 eV on Fe: Fe1, majority 1.00 × 3, 0.89 × 2 and minority 0.33 × 2, 0.13 × 2, 0.12; Fe2, majority 1.00 × 2, 0.99 × 3 and minority 0.23, 0.20 × 2, 0.12 × 2.", "The electrons with a U may settle in several states, and this is the lowest that a search found in this cell.", "It has no gap, as the valence and conduction bands overlap, by at least 0.57 eV.", "The crystal comes out as a metal with its U, which suits insulators: a U favours moments, and an order of charges or orbitals that would open a gap can be missed."]}, "run_times": {"relaxation_and_ground_state": ["The learned potential PET-OMat, first guess at the structure, which DFT may not use (14 atoms): 7 s on 4 vCPUs (AMD EPYC).", "r²SCAN+U single point, 13 runs (14 atoms): from 6 s (6×6×6 k-mesh, light settings) to 14 s (6×6×6 k-mesh, spin-polarised, light settings) on 4 vCPUs (AMD EPYC), summing to 2.2 min.", "r²SCAN+U single point, 11 runs (spin-polarised): from 7 s (28 atoms, 108 k-points, light settings) to 44 s (28 atoms, 392 k-points) on 16 vCPUs (AMD EPYC), summing to 3.2 min.", "r²SCAN+U search for the lowest filling of the orbitals, 2 runs (14 atoms, 16 k-points, spin-polarised, light settings): 8 to 14 s each on 4 vCPUs (AMD EPYC).", "r²SCAN+U relaxation, 4 runs (spin-polarised): from 12 s (14 atoms, 320 k-points, 6 steps) to 52 s (28 atoms, 160 k-points, 9 steps) on 16 vCPUs (AMD EPYC), summing to 2.1 min.", "r²SCAN+U single point with band energies, 4 runs (14 atoms, 784 k-points, spin-polarised): from 12 s (bands at 13 k-points) to 34 s (bands at 505 k-points) on 16 vCPUs (AMD EPYC), summing to 83 s.", "Together these used 2.0 vCPU-hours."]}}